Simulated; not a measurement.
{"formula": "YbAs", "space_group": "Fm-3m", "property": "relaxed structure and ground state", "method": {"name": "optB88-vdW", "program": "VASP 6.6.1", "in_general": "The crystal is relaxed with density functional theory in VASP, a plane-wave PAW code, using optB88-vdW, a nonlocal van der Waals functional, with spin. DFT starts from a learned potential's guess (PET-MAD or PET-OMat) where that lies near the starting structure, and from the starting structure too where the guess goes far. A few collinear magnetic orders are tried wherever a moment survives, and the relaxation keeps the starting symmetry unless such an order lowers it. All this is at 0 K, for perfectly ordered crystals, without zero-point energy, spin–orbit coupling or a Hubbard U. VASP gives the energies, forces and stresses, and our own optimiser moves the atoms and the cell, with the stress corrected for the finite cutoff."}, "notes": ["Yb's 4f electrons are in the valence. Functionals often place such levels poorly, and we haven't tested optB88-vdW on them."], "structure": {"cell": {"a": 5.788}, "sites": [["Yb", "4a", 0, 0, 0], ["As", "4b", 0.5, 0.5, 0.5]], "relaxed_in": "optB88-vdW", "starting_structure": "a measured one from the Crystallography Open Database", "before_relaxation": {"space_group": "Fm-3m", "cell": {"a": 5.698}, "sites": [["Yb", "4a", 0, 0, 0], ["As", "4b", 0.5, 0.5, 0.5]]}}, "values": {"volume_Å3_per_atom": 24.24, "density_g_per_cm3": 8.49, "formation_energy_eV_per_atom": -1.217, "band_gap_eV": 0.0, "magnetic_order": "none"}, "measured": ["Measured at an unlisted temperature: a = 5.698 Å (Wyckoff, Crystal Structures, volume 1, 1963; COD 9008770). The relaxed volume is 4.8% larger."], "notes_on_the_results": {"notes": ["Relaxed YbAs: space group Fm-3m, 2 atoms in the primitive cell, 24.24 Å³ per atom, 8.49 g/cm³", "Neighbours: Yb has 6 As at 2.89 Å [YbAs₆ octahedron]. As has 6 Yb at 2.89 Å.", "DFT ends in this structure both from the starting structure and from a learned potential's guess.", "Formation energy: −1.217 eV per atom, from fcc Yb (space group Fm-3m) and grey As (space group R-3m).", "Magnetism: no moments. No lower state came from starting with parallel spins.", "Band gap (optB88-vdW): none, so it is a metal. The density of states at the Fermi level, averaged over about 0.1 eV, is 1.58 per eV per atom."]}, "run_times": {"this_calculation": ["VASP, optB88-vdW single point, 4 runs (2 atoms, light settings): from 24 s (5×5×5 k-mesh, spin-polarised) to 28 s (9×9×9 k-mesh, spin-polarised) on 16 vCPUs, summing to 1.7 min.", "The learned potential PET-OMat, finite-difference Hessian to precondition DFT's relaxation, 3 runs (2 atoms): 7 to 13 s each on 4 vCPUs (Intel Xeon), summing to 28 s.", "VASP, optB88-vdW relaxation, 3 runs (2 atoms): from 90 s (7×7×7 k-mesh, 3 steps) to 2.2 min (1,024 k-points, 4 steps) on 16 vCPUs, summing to 5.5 min.", "VASP, optB88-vdW single point with band energies (2 atoms, 1,024 k-points, bands at 96 k-points): 1.7 min on 16 vCPUs (AMD EPYC).", "Together these used 2.4 vCPU-hours."]}}